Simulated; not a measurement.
{"series": "MoCp(CO)(NO)* → MoCp(CO)* + NO* (Cp is cyclopentadienyl, C5H5), on the clean faces of conductors", "what_changes": "the face", "about": "These values are gathered from the members' own records, and the series may have further members that aren't given here. A pair of members is compared in the methods that have both. The methods disagree on it if two put it in opposite orders, each by more than any stated margin, and it's otherwise too close to tell if one is within that margin. Signs are counted likewise. A percentage is null where the mean size is within the margin. Agreement between methods doesn't show that they're right.", "quantities": [{"quantity": "the reaction's energy, in eV", "methods_and_checks": ["Plane-wave PAW DFT. rev-vdW-DF2 made the structures and vibrations, from starts that learned potentials proposed, and r²SCAN+rVV10, optB88-vdW and RPBE are single points on those structures. optB88-vdW is close kin to rev-vdW-DF2, so their agreement shows little, and RPBE has no dispersion, so it binds large fragments too weakly. A star marks what is adsorbed. Each fragment is alone in its cell on a clean face, where a film that grows is crowded and rough. Energies are electronic, with no zero-point energy unless they say so. Against 9 binding energies of H, O and small molecules on Ru, Rh and Ir, derived from measurements, the mean absolute error was 0.33 eV (29% of the mean size) in rev-vdW-DF2, 0.49 (43%) in r²SCAN+rVV10, 0.33 (29%) in optB88-vdW and 0.29 (25%) in RPBE. In rev-vdW-DF2, all of them were too strong. RPBE's error is mostly that of NH₃ and two alkanes, which it binds too weakly or not at all. In rev-vdW-DF2, 7 differences between them of over 0.2 eV (0.61 on average) were 25% off, and 100% had the right sign. So rev-vdW-DF2 missed our pass mark (0.2 eV and 25%, with differences under 50% off and 85% right in sign). Trends between faces are barely tested. No measured case had a halogen, a precursor or a large ligand, or was on Mo or a compound. In all 26 whole reactions that were checked against tabulated enthalpies (of metal halides, carbonyls and RuO₄), all four methods put the way from the gaseous precursor to the film too far uphill, by a mean 1.6 to 1.9 eV a molecule (47% to 57% of the mean size). Their spread doesn't show this error, and how it's shared among the steps is unknown."], "members": [{"member": "Mo(110)", "note": "MoCp(CO)* has a ring that lies on the slab, and holds its Mo by only one carbon, so it's well on the way to splitting. ", "rev-vdW-DF2": 0.44, "r²SCAN+rVV10": 0.4, "optB88-vdW": 0.59, "RPBE": 0.91}, {"member": "Mo(111)", "note": "MoCp(CO)* has a ring that lies on the slab, and holds its Mo by only one carbon, so it's well on the way to splitting.", "rev-vdW-DF2": 0.0, "r²SCAN+rVV10": -0.05, "optB88-vdW": 0.06, "RPBE": 0.21}, {"member": "Mo(321)", "rev-vdW-DF2": -0.29, "r²SCAN+rVV10": -0.33, "optB88-vdW": -0.28, "RPBE": -0.56}], "agreement": {"margin": 0.05, "all methods but RPBE": {"on_each_member's_sign": {"agree": 2, "disagree": 0, "too_close_to_tell": 1}, "on_each_pair's_order": {"agree": 3, "disagree": 0}}, "all methods": {"on_each_member's_sign": {"agree": 2, "disagree": 0, "too_close_to_tell": 1}, "on_each_pair's_order": {"agree": 3, "disagree": 0}}, "r²SCAN+rVV10 against rev-vdW-DF2": {"on_each_member's_sign": {"agree": 2, "disagree": 0, "too_close_to_tell": 1}, "on_each_pair's_order": {"agree": 3, "disagree": 0}, "mean_difference": -0.0433, "mean_absolute_difference_as_percent_of_the_mean_size": 17.8, "mean_absolute_difference_in_changes_between_members_as_percent_of_their_mean_size": 1.4}, "optB88-vdW against rev-vdW-DF2": {"on_each_member's_sign": {"agree": 2, "disagree": 0, "too_close_to_tell": 1}, "on_each_pair's_order": {"agree": 3, "disagree": 0}, "mean_difference": 0.0733, "mean_absolute_difference_as_percent_of_the_mean_size": 30.1, "mean_absolute_difference_in_changes_between_members_as_percent_of_their_mean_size": 19.2}, "RPBE against rev-vdW-DF2": {"on_each_member's_sign": {"agree": 2, "disagree": 0, "too_close_to_tell": 1}, "on_each_pair's_order": {"agree": 3, "disagree": 0}, "mean_difference": 0.137, "mean_absolute_difference_as_percent_of_the_mean_size": 130.1, "mean_absolute_difference_in_changes_between_members_as_percent_of_their_mean_size": 101.4}}}, {"quantity": "the barrier, as the rise from the reactants to the highest of them, the top and the products, in eV", "methods_and_checks": ["Plane-wave PAW DFT. rev-vdW-DF2 made the structures and vibrations, from starts that learned potentials proposed, and r²SCAN+rVV10, optB88-vdW and RPBE are single points on those structures. optB88-vdW is close kin to rev-vdW-DF2, so their agreement shows little, and RPBE has no dispersion, so it binds large fragments too weakly. A star marks what is adsorbed. Each fragment is alone in its cell on a clean face, where a film that grows is crowded and rough. Energies are electronic, with no zero-point energy unless they say so. Against 15 barriers of small molecules on Ru, Rh, Ir and NiAl, derived from measurements (three are those of functionals that match molecular beams, one of them RPBE), the mean absolute error was 0.41 eV (46% of the mean size) in rev-vdW-DF2, 0.50 (55%) in r²SCAN+rVV10, 0.35 (39%) in optB88-vdW and 0.16 (18%) in RPBE. On average rev-vdW-DF2 put the 7 from the gas 0.56 eV (77%) too low, the 5 splittings on the surface 0.29 eV (31%) too low and the 3 recombinations 0.28 eV (22%) too high. In rev-vdW-DF2, 29 differences between them of over 0.2 eV (0.87 on average) were 58% off, and 86% had the right sign. So rev-vdW-DF2 missed our pass mark (0.2 eV and 25%, with differences under 50% off and 85% right in sign). RPBE met it. Trends between faces are barely tested. No measured case had a halogen, a precursor or a large ligand, or was on Mo or a silicide. In all 26 whole reactions that were checked against tabulated enthalpies (of metal halides, carbonyls and RuO₄), all four methods put the way from the gaseous precursor to the film too far uphill, by a mean 1.6 to 1.9 eV a molecule (47% to 57% of the mean size). Their spread doesn't show this error, and how it's shared among the steps is unknown."], "members": [{"member": "Mo(110)", "note": "MoCp(CO)* has a ring that lies on the slab, and holds its Mo by only one carbon, so it's well on the way to splitting. ", "rev-vdW-DF2": 0.9, "r²SCAN+rVV10": 0.97, "optB88-vdW": 0.89, "RPBE": 0.91}, {"member": "Mo(111)", "note": "MoCp(CO)* has a ring that lies on the slab, and holds its Mo by only one carbon, so it's well on the way to splitting. On a rigid slab the saddle has no imaginary mode, so its lowest one is left out of the rates.", "rev-vdW-DF2": 0.24, "r²SCAN+rVV10": 0.25, "optB88-vdW": 0.38, "RPBE": 0.61}, {"member": "Mo(321)", "rev-vdW-DF2": 0.48, "r²SCAN+rVV10": 0.46, "optB88-vdW": 0.46, "RPBE": 0.34}], "agreement": {"margin": 0.05, "all methods but RPBE": {"on_each_member's_sign": {"agree": 3, "disagree": 0}, "on_each_pair's_order": {"agree": 3, "disagree": 0}}, "all methods": {"on_each_member's_sign": {"agree": 3, "disagree": 0}, "on_each_pair's_order": {"agree": 2, "disagree": 1}}, "r²SCAN+rVV10 against rev-vdW-DF2": {"on_each_member's_sign": {"agree": 3, "disagree": 0}, "on_each_pair's_order": {"agree": 3, "disagree": 0}, "mean_difference": 0.02, "mean_absolute_difference_as_percent_of_the_mean_size": 6.2, "mean_absolute_difference_in_changes_between_members_as_percent_of_their_mean_size": 13.6}, "optB88-vdW against rev-vdW-DF2": {"on_each_member's_sign": {"agree": 3, "disagree": 0}, "on_each_pair's_order": {"agree": 3, "disagree": 0}, "mean_difference": 0.0367, "mean_absolute_difference_as_percent_of_the_mean_size": 10.5, "mean_absolute_difference_in_changes_between_members_as_percent_of_their_mean_size": 24.2}, "RPBE against rev-vdW-DF2": {"on_each_member's_sign": {"agree": 3, "disagree": 0}, "on_each_pair's_order": {"agree": 2, "disagree": 1}, "mean_difference": 0.08, "mean_absolute_difference_as_percent_of_the_mean_size": 32.1, "mean_absolute_difference_in_changes_between_members_as_percent_of_their_mean_size": 77.3}}}]}